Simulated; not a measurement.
{"material": "amorphous La₀.₉Zr₀.₁O₁.₅₅ on 4H-SiC", "family": "amorphous insulators on GaN and silicon carbide", "design": {"channel": "4H-SiC", "host": "La", "guest": "Zr", "share": 0.1, "nitrogen": 0}, "what": "one cell of amorphous La₀.₉Zr₀.₁O₁.₅₅", "formula": "La32Zr4O56", "method": "Quenched from the melt with the learned potential PET-MAD, which also gave the vibrations, and relaxed with its cell in r²SCAN (our DFT code). The gap with vibrations is from one snapshot, so its difference from the gap at rest is noisy. A gap is at Γ. It passes over one filled level for every 20 anions, and up to as many empty ones that are spread over fewer than ten atoms. The optical permittivity is from r²SCAN in VASP.", "check_against_measurements": {"summary": "Barriers for holes were compared with 18 photoemission values from three groups, mostly of simple oxides on GaN. A change of insulator within one group's values was 0.63 eV off, against 1.03 eV for predicting no change, but among the metal oxides alone it was hardly better than predicting no change. Barriers for electrons failed the same check (1.6 eV off, no better than no change), and oxynitrides, the interface's own dipole and the other properties are unchecked.", "properties": {"barrier for holes": {"bar": "missed, with an error in a change of 0.63 eV, where 0.5 was allowed and predicting no change gives 1.03", "least_change_taken_as_resolved": "0.65 eV"}}, "failed": {"barrier for electrons": "an error in a change of 1.63 eV, against a bar of 0.50 and 1.60 for predicting no change"}}, "known_limit": "Against 12 measured cases on GaN and SiC, ten of this method's conduction edges were within about 0.8 eV, as often high as low. MgO's was about 3 eV too low, and that of an oxide of Al and Ti 1.5 eV too high. So a change in the barrier for electrons between insulators was no better than predicting none.", "caveats": ["By our own rule, a cell is partly crystallised if its cations' strongest Bragg peak is over half a perfect crystal's. Glassy ones have 0.15 to 0.4 of it, and some lie between.", "The hybrid's gaps of these glasses can miss those of real films by about 2 eV either way. Silica's is 9.9 eV against a measured 8.9 (Afanas'ev and Stesmans, 2000), and MgO's barriers on GaN are 2.3 eV for holes and 0.1 for electrons, against a measured 1.2 and 2.8 (Supardan and colleagues, 2019)."], "quench_ps": 13.8, "partly_crystallised": true, "density_g_cm3": 6.389, "optical_permittivity_zz": 4.45, "gap_ev": {"r2scan": 4.103, "hse06": 5.111, "dielectric_dependent_pbe0": 5.634, "dielectric_dependent_pbe0_with_vibrations": 5.394}, "cations": {"La": {"anions_around": 6.844, "median_bond_angstrom": 2.487}, "Zr": {"anions_around": 6.0, "median_bond_angstrom": 2.127}}, "largest_force_left_ev_angstrom": 0.028, "structure_from_learned_potential": {"lattice_angstrom": [[11.45, 0.0, 0.0], [0.0, 11.45, 0.0], [0.0, 0.0, 11.45]], "sites_fractional": [["O", 0.3281, 0.9218, 0.4102], ["La", 0.6184, 0.5794, 0.3233], ["O", 0.1058, 0.9527, 0.2257], ["O", 0.6865, 0.3249, 0.3592], ["La", 0.1611, 0.3026, 0.8047], ["Zr", 0.4995, 0.8408, 0.4183], ["O", 0.3502, 0.2407, 0.8573], ["O", 0.964, 0.1735, 0.8221], ["La", 0.1291, 0.8513, 0.7432], ["Zr", 0.477, 0.8034, 0.1252], ["La", 0.3074, 0.0403, 0.909], ["La", 0.6734, 0.0598, 0.6594], ["O", 0.8358, 0.13, 0.5255], ["O", 0.0875, 0.5555, 0.4563], ["La", 0.3642, 0.5844, 0.5875], ["La", 0.6469, 0.0984, 0.3384], ["O", 0.7028, 0.1731, 0.1531], ["La", 0.15, 0.7917, 0.413], ["O", 0.5665, 0.5133, 0.5271], ["O", 0.5366, 0.3841, 0.9288], ["O", 0.4971, 0.4493, 0.2039], ["O", 0.6912, 0.8439, 0.7091], ["La", 0.015, 0.1032, 0.632], ["O", 0.775, 0.4369, 0.0183], ["O", 0.762, 0.4233, 0.7049], ["La", 0.2863, 0.6052, 0.8864], ["La", 0.3118, 0.5469, 0.2227], ["O", 0.2253, 0.3339, 0.2331], ["O", 0.349, 0.2839, 0.5815], ["Zr", 0.1095, 0.3366, 0.0993], ["O", 0.2436, 0.4471, 0.0206], ["La", 0.1346, 0.8078, 0.0857], ["La", 0.5017, 0.3003, 0.7465], ["O", 0.1104, 0.9453, 0.9378], ["La", 0.3171, 0.0459, 0.2419], ["O", 0.631, 0.7029, 0.1421], ["O", 0.0292, 0.9306, 0.4927], ["La", 0.1609, 0.349, 0.4508], ["O", 0.139, 0.6643, 0.2417], ["O", 0.8156, 0.9697, 0.3271], ["O", 0.0184, 0.3866, 0.9298], ["O", 0.4256, 0.1148, 0.0686], ["La", 0.8325, 0.8284, 0.8619], ["La", 0.8045, 0.3329, 0.5227], ["O", 0.9412, 0.3903, 0.374], ["O", 0.3015, 0.8138, 0.8451], ["O", 0.6691, 0.1762, 0.8307], ["O", 0.07, 0.6711, 0.8483], ["O", 0.8089, 0.5693, 0.2563], ["La", 0.3507, 0.0814, 0.5601], ["O", 0.4017, 0.6524, 0.054], ["La", 0.9345, 0.5684, 0.9845], ["La", 0.99, 0.0748, 0.334], ["O", 0.145, 0.1476, 0.4528], ["O", 0.8058, 0.9696, 0.0015], ["O", 0.439, 0.1553, 0.3585], ["O", 0.4392, 0.7101, 0.2981], ["O", 0.0362, 0.3373, 0.6262], ["O", 0.8681, 0.6616, 0.6098], ["La", 0.9829, 0.0817, 0.9988], ["La", 0.4836, 0.3391, 0.4245], ["O", 0.9299, 0.9258, 0.7149], ["O", 0.9416, 0.7392, 0.3586], ["La", 0.6018, 0.5621, 0.9874], ["La", 0.8426, 0.8405, 0.5166], ["La", 0.8177, 0.3156, 0.8583], ["La", 0.4039, 0.3124, 0.0573], ["O", 0.3207, 0.8923, 0.1075], ["La", 0.04, 0.5612, 0.6533], ["O", 0.1697, 0.1941, 0.0026], ["O", 0.9333, 0.756, 0.0635], ["O", 0.4679, 0.0368, 0.7386], ["La", 0.6249, 0.0673, 0.0057], ["O", 0.1867, 0.7138, 0.6039], ["O", 0.5668, 0.9858, 0.4981], ["La", 0.7996, 0.8029, 0.2094], ["O", 0.5451, 0.874, 0.9742], ["O", 0.0079, 0.4756, 0.1566], ["O", 0.6664, 0.7619, 0.4067], ["O", 0.9809, 0.2184, 0.1611], ["O", 0.4566, 0.7627, 0.5714], ["La", 0.8121, 0.3476, 0.1992], ["O", 0.2029, 0.0546, 0.7138], ["O", 0.757, 0.6386, 0.8732], ["La", 0.4909, 0.8302, 0.7714], ["O", 0.6047, 0.2321, 0.5759], ["O", 0.2337, 0.4869, 0.7285], ["Zr", 0.9821, 0.5668, 0.3132], ["O", 0.4829, 0.6116, 0.7862], ["O", 0.534, 0.9333, 0.246], ["La", 0.6816, 0.6096, 0.672], ["O", 0.329, 0.4822, 0.4174]]}, "structure_after_r2scan": {"lattice_angstrom": [[10.818, -0.113, -0.085], [-0.113, 12.121, 0.279], [-0.085, 0.279, 11.318]], "sites_fractional": [["O", 0.3225, 0.932, 0.3923], ["La", 0.6159, 0.5828, 0.3493], ["O", 0.0947, 0.971, 0.2012], ["O", 0.689, 0.2888, 0.3522], ["La", 0.1387, 0.3085, 0.8223], ["Zr", 0.4929, 0.8428, 0.3819], ["O", 0.3419, 0.2387, 0.8353], ["O", 0.9587, 0.1807, 0.8417], ["La", 0.0929, 0.8415, 0.7479], ["Zr", 0.4832, 0.8134, 0.0915], ["La", 0.3227, 0.0231, 0.883], ["La", 0.6636, 0.0487, 0.6978], ["O", 0.8249, 0.1263, 0.5316], ["O", 0.125, 0.5489, 0.4612], ["La", 0.335, 0.5567, 0.5664], ["La", 0.656, 0.0934, 0.3851], ["O", 0.7947, 0.2016, 0.081], ["La", 0.1635, 0.7871, 0.4339], ["O", 0.6102, 0.4665, 0.5381], ["O", 0.5561, 0.4071, 0.8825], ["O", 0.5226, 0.4576, 0.1804], ["O", 0.658, 0.7966, 0.7106], ["La", 0.0027, 0.0991, 0.6582], ["O", 0.7735, 0.4429, 0.0403], ["O", 0.8232, 0.4363, 0.7192], ["La", 0.2787, 0.6103, 0.866], ["La", 0.309, 0.5596, 0.2054], ["O", 0.2736, 0.3446, 0.2463], ["O", 0.3382, 0.3184, 0.5444], ["Zr", 0.1286, 0.3365, 0.1249], ["O", 0.257, 0.4465, 0.0168], ["La", 0.1358, 0.8207, 0.0793], ["La", 0.4907, 0.3092, 0.7116], ["O", 0.099, 0.9556, 0.9301], ["La", 0.3161, 0.0583, 0.2135], ["O", 0.6519, 0.7379, 0.0878], ["O", 0.0306, 0.9152, 0.5254], ["La", 0.1301, 0.3335, 0.4429], ["O", 0.1479, 0.6841, 0.2473], ["O", 0.8127, 0.9669, 0.3413], ["O", 0.0111, 0.373, 0.9758], ["O", 0.4439, 0.136, 0.0683], ["La", 0.7681, 0.8243, 0.9006], ["La", 0.7915, 0.3305, 0.544], ["O", 0.9179, 0.4314, 0.4123], ["O", 0.2899, 0.8166, 0.8367], ["O", 0.6464, 0.1729, 0.8431], ["O", 0.0661, 0.6537, 0.8519], ["O", 0.8125, 0.5797, 0.2465], ["La", 0.342, 0.0857, 0.5435], ["O", 0.3978, 0.6696, 0.0352], ["La", 0.9402, 0.57, 0.0025], ["La", 0.0001, 0.0532, 0.3568], ["O", 0.1446, 0.1432, 0.473], ["O", 0.8156, 0.9578, 0.049], ["O", 0.4401, 0.1461, 0.355], ["O", 0.4523, 0.726, 0.2569], ["O", 0.0275, 0.3059, 0.6219], ["O", 0.8618, 0.6698, 0.6198], ["La", 0.9844, 0.0859, 0.0266], ["La", 0.4705, 0.3348, 0.375], ["O", 0.8683, 0.9395, 0.7338], ["O", 0.9495, 0.7378, 0.3744], ["La", 0.6039, 0.5569, 0.0165], ["La", 0.8156, 0.8392, 0.5369], ["La", 0.7951, 0.3138, 0.8949], ["La", 0.4163, 0.3162, 0.0222], ["O", 0.3293, 0.9137, 0.0812], ["La", 0.016, 0.549, 0.6536], ["O", 0.1849, 0.2011, 0.042], ["O", 0.9334, 0.751, 0.0602], ["O", 0.4523, 0.0137, 0.7173], ["La", 0.6406, 0.0672, 0.0438], ["O", 0.1814, 0.7089, 0.6262], ["O", 0.5749, 0.9477, 0.507], ["La", 0.8071, 0.8109, 0.2168], ["O", 0.5593, 0.9098, 0.9452], ["O", 0.0465, 0.4813, 0.1906], ["O", 0.6648, 0.7578, 0.3956], ["O", 0.0192, 0.2437, 0.2466], ["O", 0.4097, 0.7376, 0.5034], ["La", 0.8302, 0.3544, 0.2157], ["O", 0.1987, 0.028, 0.704], ["O", 0.7613, 0.6318, 0.8885], ["La", 0.4508, 0.8155, 0.6921], ["O", 0.5824, 0.1981, 0.5769], ["O", 0.2098, 0.4748, 0.7315], ["Zr", 0.9885, 0.5823, 0.3241], ["O", 0.4528, 0.6173, 0.7375], ["O", 0.5481, 0.9375, 0.2227], ["La", 0.6804, 0.5893, 0.7012], ["O", 0.4022, 0.5205, 0.3828]]}, "run_times": ["r²SCAN and HSE06 on the channel's crystal in our DFT code (8 atoms): 8 s on 16 vCPUs (Intel Xeon).", "melt, quench and vibrations of the glass with PET-MAD, 6 runs (92 atoms): 1,346 to 2,226 s each on 4 vCPUs (AMD EPYC).", "r²SCAN relaxation of the glass in our DFT code, 6 runs (92 atoms): 296 to 988 s each on 16 vCPUs (AMD EPYC, Intel Xeon).", "levels of the glass in our DFT code, once with HSE06 and twice with dielectric-dependent PBE0, 6 runs (92 atoms): 270 to 587 s each on 16 vCPUs (AMD EPYC, Intel Xeon).", "melt and quench of the insulator on the channel with PET-MAD, 10 runs (264 atoms): 1,138 to 2,673 s each on 16 vCPUs (AMD EPYC).", "r²SCAN relaxation of the stack in our DFT code, 10 runs (360 atoms): 321 to 1,353 s each on 16 vCPUs (Intel Xeon)."]}